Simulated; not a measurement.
{"formula": "NaFe3Al6Si6O21(BO3)3F", "space_group": "R3m", "property": "effective masses", "method": {"name": "r²SCAN+U without spin–orbit coupling or phonons, as the bare bands' conductivity masses, averaged over each edge's carriers at 300 K", "program": "The DFT code and BoltzTraP2 26.3.1"}, "notes": ["A carrier's mass is the harmonic mean over directions.", "The distance to the next band is the least at one k-point, among the states within 0.1 eV of the edge.", "The masses are averaged over magnetic domains.", "A density-of-states mass is that of one band with both spins which would hold as many carriers.", "The moments are held in their order, which a real crystal may have lost at 300 K. Another order, even of nearly the same energy, can halve or double a heavy mass.", "Values are capped at 50 mₑ. A heavier mass is only rough, and the interpolation's noise can make it far too light.", "These masses can depend strongly on the U, and with the same U two codes differed by a quarter in one of our tests. Real carriers in such a crystal may hop as small polarons, which are left out.", "Coordinates of k are in the reciprocal axes of the conventional cell.", "The remaining notes are on the crystal's structure and ground state.", "In our tests on oxides, the gap in r²SCAN with a U missed measured ones by 0.5 eV on average, and was about as often too wide as too narrow.", "r²SCAN+U can choose the wrong magnetic order, or give one to a crystal that really has none."], "caution": "Some of these results are doubtful; see the notes after them.", "structure": {"cell": {"a": 15.879, "c": 7.199}, "sites": [["Na", "3a", 0, 0, 0.0031], ["Fe", "9b", 0.0687, 0.9313, 0.604], ["Al", "18c", 0.0338, 0.4076, 0.2804], ["Si", "18c", 0.0007, 0.1919, 0.2194], ["B", "9b", 0.2226, 0.7774, 0.4327], ["O", "9b", 0.0907, 0.9093, 0.1373], ["O", "9b", 0.1335, 0.8665, 0.6949], ["O", "9b", 0.2393, 0.7607, 0.8092], ["O", "9b", 0.2726, 0.7274, 0.403], ["O", "18c", 0.0047, 0.1939, 0.4434], ["O", "18c", 0.0465, 0.3808, 0.8091], ["O", "18c", 0.1235, 0.3967, 0.4448], ["F", "3a", 0, 0, 0.4463]], "relaxed_in": "r²SCAN+U (U = 2.5 eV on Fe)", "starting_structure": "a calculated one from the Materials Project"}, "values": {"electron_mass_mₑ": "over 50", "electron_masses_by_direction_mₑ": {"in the ab plane": "over 50", "along c": "over 50"}, "electron_density_of_states_mass_mₑ": 15, "effective_density_of_conduction_states_at_300_K_per_cm3": 1.4e+21, "conduction_bottom_at": "zone-boundary point k = (0, 1, 0.5)", "distance_to_the_next_conduction_band_of_its_spin_eV": 0.08, "distance_to_the_conduction_bottom_of_the_other_spin_eV": 0.08, "hole_mass_mₑ": "over 50", "hole_masses_by_direction_mₑ": {"in the ab plane": "over 50", "along c": 27}, "hole_density_of_states_mass_mₑ": 11, "effective_density_of_valence_states_at_300_K_per_cm3": 9.6e+20, "valence_top_at": "near k = (0, 0.35, 0.47)", "distance_to_the_next_valence_band_of_its_spin_eV": 0.07, "distance_to_the_valence_top_of_the_other_spin_eV": 0.08}, "ground_state": {"method": "r²SCAN+U", "program": "dft", "energy_above_hull_meV_per_atom": 14, "magnetic_order": "ferrimagnetic", "kind_of_order_is_decided_in_this_method": false}, "notes_on_the_results": {"notes": ["Electrons, whose edge lies at the zone-boundary point k = (0, 1, 0.5): 850 mₑ in the ab plane and 340 along c, with a harmonic mean of 570. Their density-of-states mass, that of one band with both spins which would hold as many carriers as all their valleys do, is 14.6 mₑ. At the edge's own wavevector, the next band of its spin lies 0.09 eV higher. Among the states within 0.1 eV of the edge, that vertical distance falls to about 0.08 eV. The other spin's edge lies about 0.08 eV higher.", "Holes, whose edge lies at a point near k = (0, 0.35, 0.47): 130 mₑ in the ab plane and 27.2 along c, with a harmonic mean of 57. Their density-of-states mass, that of one band with both spins which would hold as many carriers as all their valleys do, is 11.4 mₑ. At the edge's own wavevector, the next band of its spin lies 0.11 eV lower. Among the states within 0.1 eV of the edge, that vertical distance falls to about 0.07 eV. The other spin's edge lies about 0.08 eV lower.", "The remaining notes are on the crystal's structure and ground state.", "The magnetic order is undecided, since the lowest states are too close to rank with confidence.", "A non-collinear magnetic order, of which none was calculated, is likely to be lower."], "on_the_method": {"known_error": "We have no test on magnets or on bands as narrow as its electrons' and holes', whose masses depend strongly on the functional and the U, and whose real carriers often hop as small polarons."}}, "run_times": {"this_property": ["r²SCAN+U single point with band energies, 7 runs (50 atoms, 128 k-points, spin-polarised): from 98 s (bands at 1 k-point) to 5.1 min (bands at 160 k-points) on 16 vCPUs (AMD EPYC), summing to 25 min.", "BoltzTraP2, band interpolation and Boltzmann transport (50 atoms, 18 bands, 36 irreducible k-points): 6 s on 4 vCPUs (AMD EPYC).", "Together these used 6.6 vCPU-hours."]}}